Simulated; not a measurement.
{"formula": "V6FeSi", "space_group": "Pm-3", "property": "relaxed structure and formation energy", "method": {"name": "r²SCAN", "program": "dft", "known_error": "On magnetic metals in our tests, it missed measured formation enthalpies by 0.08 eV per atom and volumes by 2% on average. Its competing phases and elements may have used any of our builds. Put on one zero, their energies agreed within 0.13 meV per atom in nine of ten, but about one magnetic run in fifty ended in another state."}, "notes": ["A learned potential took the relaxation's first steps, and DFT finished it. No distortion of lower symmetry was looked for, except any that an order of spins or orbitals brings, so the crystal may be unstable against one.", "The hull is built from a list of measured and predicted phases of these elements, in the same method. Most of those were relaxed by a learned potential and then loosely by DFT, which in a few left the potential's cell as it was.", "In our tests the cohesive energies of 22 transition metals missed by 0.4 eV per atom on average, and a compound carries its elements' errors in proportion.", "The states at the Fermi level are averaged over about 0.1 eV.", "The formation energy is relative to bcc V, ferromagnetic bcc Fe and diamond Si.", "Our list of phases has no other structure of this formula, so none was compared.", "r²SCAN puts the magnetic metals Cr, Fe and Co too low in energy beside many of their compounds, so one that has been made can seem unstable, most of all where that element is among its competing phases. In our tests, the formation energies of CoSb, Co₂P, Zr₂Co, HfCo₂, FeGe, FeSi and Cr₃Si lay about 0.1 to 0.2 eV per atom above measured ones, but those of Pt's alloys with Cr or Fe (CrPt₃, FePt, FePt₃ and Fe₃Pt) lay about as far below.", "r²SCAN can give a metal moments that are too large, or that the real one lacks, and can choose the wrong order."], "values": {"formation_energy_eV_per_atom": -0.28, "energy_above_hull_meV_per_atom": 17, "cohesive_energy_eV_per_atom": 4.95, "band_gap_eV": 0.0, "states_at_fermi_level_per_eV_per_atom": 0.87, "unenhanced_sommerfeld_coefficient_mJ_per_K2_per_mol_of_atoms": 2.04, "density_g_per_cm3": 6.42, "volume_Å3_per_atom": 12.6, "magnetic_order": "antiferromagnetic", "kind_of_order_is_decided_in_this_method": true, "net_moment_μB_per_formula_unit": 0.0, "dimensions_of_bonding": 3, "is_polar": false, "nearest_neighbours_Å": {"V–V": 2.29, "V–Fe": 2.59, "V–Si": 2.61}, "neighbours": {"V": "10 V (1 at 2.29, 1 at 2.36 and 8 at 2.85 Å), 2 Fe at 2.59 Å and 2 Si at 2.61 Å", "Fe": "12 V at 2.59 Å [icosahedron]", "Si": "12 V at 2.61 Å [icosahedron]"}, "lowest_mixture_of_other_formulas": [{"formula": "V3Fe", "space_group": "P4/mmm", "share_of_atoms": 0.5, "formation_energy_eV_per_atom": -0.085, "structure_is_by_analogy": true}, {"formula": "V3Si", "space_group": "Pm-3n", "share_of_atoms": 0.5, "formation_energy_eV_per_atom": -0.509, "structure_is_from": "the Materials Project"}], "energy_above_that_mixture_meV_per_atom": 17}, "structure": {"cell": {"a": 4.655}, "sites": [["V", "6f", 0.2461, 0, 0.5], ["Fe", "1a", 0, 0, 0], ["Si", "1b", 0.5, 0.5, 0.5]], "relaxed_in": "r²SCAN", "before_relaxation": {"source": "a guess, made by putting other elements into a known structure and scaling its cell", "space_group": "Pm-3", "cell": {"a": 4.682}, "sites": [["V", "6f", 0.2428, 0, 0.5], ["Fe", "1a", 0, 0, 0], ["Si", "1b", 0.5, 0.5, 0.5]]}}, "run_times": {"relaxation_and_ground_state": ["The learned potential PET-OMat, first guess at the structure, which DFT may not use (8 atoms): 9 s on 4 vCPUs (AMD EPYC).", "r²SCAN single point, 14 runs (8 atoms): from 6 s (432 k-points, light settings) to 24 s (432 k-points, spin-polarised, light settings) on 4 vCPUs (AMD EPYC), summing to 3.8 min.", "r²SCAN single point, 10 runs (spin-polarised): from 9 s (16 atoms, 6×6×6 k-mesh, light settings) to 30 s (16 atoms, 432 k-points) on 16 vCPUs (AMD EPYC), summing to 2.4 min.", "r²SCAN relaxation, 4 runs (spin-polarised): from 8 s (8 atoms, 432 k-points, 4 steps) to 23 s (16 atoms, 180 k-points, 5 steps) on 16 vCPUs (AMD EPYC), summing to 58 s.", "r²SCAN single point (8 atoms, 432 k-points, spin-polarised, light settings): 30 s on 4 vCPUs (AMD EPYC).", "r²SCAN single point with band energies (16 atoms, 432 k-points, bands at 61 k-points, spin-polarised): 24 s on 16 vCPUs (AMD EPYC).", "Together these used 77 vCPU-minutes."]}}